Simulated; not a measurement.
{"formula": "La4Y3MgTe8", "space_group": "R-3m", "property": "Bader charges", "method": {"name": "r²SCAN+rVV10, with Bader's analysis of the density", "program": "our DFT code", "known_error": "In our tests on over 100 crystals, our DFT code's and VASP's mean charges of an element differed by 0.01 e in the median, and by about 0.3 e at most, in perchlorates, where our DFT code's match a calculation with all the electrons."}, "notes": ["A Bader charge is not an oxidation state: in a salt it's usually smaller, and in an alloy it also counts how the atoms share the space.", "Our own script averages the atoms' charges, and gives any maximum of the density on a bond between two like atoms of a non-metal or metalloid to those atoms.", "Electrons between the atoms, as in an electride, count as an atom's unless the density has a maximum there.", "The values leave out spin–orbit coupling."], "structure": {"cell": {"a": 8.803, "c": 22.149}, "sites": [["La", "3a", 0, 0, 0], ["La", "9e", 0.5, 0, 0], ["Y", "9d", 0.5, 0, 0.5], ["Mg", "3b", 0, 0, 0.5], ["Te", "6c", 0, 0, 0.2443], ["Te", "18h", 0.1618, 0.8382, 0.5753]], "relaxed_in": "r²SCAN+rVV10", "starting_structure": "a calculated one from the Alexandria database"}, "values": {"mean_charges_e": {"La": 1.43, "Y": 1.68, "Mg": 1.64, "Te": -1.55}, "mean_basin_volumes_Å3": {"La": 25.3, "Y": 17.1, "Mg": 6.9, "Te": 42.0}}, "ground_state": {"method": "r²SCAN+rVV10", "program": "our DFT code", "energy_above_hull_meV_per_atom": 59, "magnetic_order": "none"}, "run_times": {"this_property": ["Our DFT code, r²SCAN+rVV10 single point with Bader charges (16 atoms, 432 k-points): 48 s on 16 vCPUs (Intel Xeon)."]}}